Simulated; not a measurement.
{"formula": "Sc2CrIrO8", "space_group": "Cmmm", "property": "relaxed structure and formation energy", "method": {"name": "r²SCAN", "program": "Our DFT code, and our DFT code for spin–orbit coupling, in r²SCAN's locally collinear form", "known_error": "On oxides and halides in our tests, it missed measured formation enthalpies by 0.07 eV per atom and volumes by 1% on average. Its competing phases and elements may have used any of our builds. Put on one zero, their energies agreed within 0.13 meV per atom in nine of ten, but about one magnetic run in fifty ended in another state."}, "notes": ["A learned potential took the relaxation's first steps, and DFT finished it. No distortion of lower symmetry was looked for, except any that an order of spins or orbitals brings, so the crystal may be unstable against one.", "The hull is built from a list of measured and predicted phases of these elements, in the same method. Most of those were relaxed by a learned potential and then loosely by DFT, which in a few left the potential's cell as it was.", "In our tests the cohesive energies of 22 transition metals missed by 0.4 eV per atom on average, and a compound carries its elements' errors in proportion.", "A label such as O1 counts that element's sites, in the structure's order.", "Our list of phases has no other structure of this formula, so none was compared.", "Without a U, r²SCAN can turn an insulating oxide or halide with moments into a metal.", "The magnetic orders were compared without spin–orbit coupling, which is strong on Ir, and can change which is lowest.", "r²SCAN can give a metal moments that are too large, or that the real one lacks, and can choose the wrong order."], "caution": "Some of these results are doubtful; see the notes after them.", "structure": {"cell": {"a": 6.462, "b": 6.658, "c": 6.167}, "sites": [["Sc", "4k", 0, 0, 0.2453], ["Cr", "2b", 0.5, 0, 0], ["Ir", "2c", 0.5, 0, 0.5], ["O", "4g", 0.2181, 0, 0], ["O", "4h", 0.2085, 0, 0.5], ["O", "8n", 0, 0.3192, 0.2432]], "relaxed_in": "r²SCAN", "before_relaxation": {"source": "a calculated one from the Alexandria database", "space_group": "Cmmm", "cell": {"a": 6.553, "b": 6.773, "c": 6.256}, "sites": [["Sc", "4k", 0, 0, 0.243], ["Cr", "2b", 0.5, 0, 0], ["Ir", "2c", 0.5, 0, 0.5], ["O", "4g", 0.211, 0, 0], ["O", "4h", 0.2111, 0, 0.5], ["O", "8n", 0, 0.3165, 0.2531]]}}, "values": {"formation_energy_eV_per_atom": -2.312, "energy_above_hull_meV_per_atom": 123, "cohesive_energy_eV_per_atom": 5.76, "band_gap_eV": 0.0, "states_at_fermi_level_per_eV_per_atom": 0.06, "unenhanced_sommerfeld_coefficient_mJ_per_K2_per_mol_of_atoms": 0.15, "density_g_per_cm3": 5.78, "volume_Å3_per_atom": 11.06, "magnetic_order": "antiferromagnetic", "kind_of_order_is_decided_in_this_method": false, "net_moment_μB_per_formula_unit": 0.0, "formation_energy_with_spin_orbit_eV_per_atom": -2.323, "band_gap_with_spin_orbit_eV": 0.0, "states_at_fermi_level_with_spin_orbit_per_eV_per_atom": 0.07, "dimensions_of_bonding": 3, "is_polar": false, "nearest_neighbours_Å": {"Cr–O": 1.82, "Ir–O": 1.88, "Sc–O": 2.07}, "neighbours": {"Sc": "6 O (4 at 2.07 and 2 at 2.13 Å) [ScO₆ octahedron, angles 81 to 96°]", "Cr": "6 O (2 at 1.82 and 4 at 1.92 Å) [CrO₆ octahedron, angles 78 to 102°]", "Ir": "6 O (2 at 1.88 and 4 at 1.99 Å) [IrO₆ octahedron, angles 74 to 106°]", "O1": "1 Cr at 1.82 Å and 2 Sc at 2.07 Å", "O2": "1 Ir at 1.88 Å and 2 Sc at 2.07 Å", "O3": "1 Cr at 1.92 Å, 1 Ir at 1.99 Å and 1 Sc at 2.13 Å"}, "shortest_distances_of_other_pairs_Å": {"Sc–Sc": 3.03, "Cr–Ir": 3.08, "Sc–Cr": 3.57, "Sc–Ir": 3.59}, "lowest_mixture_of_other_formulas": [{"formula": "Sc2Cr3O12", "space_group": "R32", "share_of_atoms": 0.472, "formation_energy_eV_per_atom": -2.385, "structure_is_from": "our own calculations"}, {"formula": "Sc2O3", "space_group": "Ia-3", "share_of_atoms": 0.278, "formation_energy_eV_per_atom": -3.857, "structure_is_from": "the Materials Project"}, {"formula": "IrO2", "space_group": "P4_2/mnm", "share_of_atoms": 0.25, "formation_energy_eV_per_atom": -0.949, "structure_is_from": "the Materials Project"}], "energy_above_that_mixture_meV_per_atom": 123}, "notes_on_the_results": {"notes": ["The values with spin–orbit coupling rest on a further run, with no atom moved and the spins started along c. All the others leave it out. In our tests on six compounds, our DFT code and VASP differed by 0.01 eV per atom on average in the coupling's effect on the formation energy. The states vary steeply with energy near the Fermi level, so their average can be far from the density at that level itself.", "The states at the Fermi level are averaged over about 0.1 eV. Its bands overlap so little that this average may be what gives it most of them, so they and the Sommerfeld coefficient are only rough.", "Through its 6 O, Sc shares edges with 2 Sc, and corners with 4 Cr and 4 Ir. Through its 6 O, Cr shares edges with 2 Ir, and corners with 8 Sc. Through its 6 O, Ir shares edges with 2 Cr, and corners with 8 Sc.", "The formation energy is relative to hcp Sc (ferromagnetic in r²SCAN, unlike the real metal; the moments lower that metal by about 40 meV per Sc atom), antiferromagnetic bcc Cr, fcc Ir and O₂ molecules.", "The magnetic order is undecided, since the lowest states are too close to rank with confidence.", "Any gap is under 0.05 eV, as the valence and conduction bands touch or nearly do.", "With spin–orbit coupling any gap is at most 0.02 eV.", "With spin–orbit coupling, Ir's spin density can point many ways within each atom, and r²SCAN has no unique form for that. The run with it takes the locally collinear form, which follows the spin's direction at each point. The gap and Ir's spin can depend strongly on that choice, and on the code. The projected form, which is our DFT code's default and takes only the spin along one axis, tends to give narrower gaps, and the multicollinear form wider ones. None is known to be the most accurate. We haven't tested this form's energies or densities of states against another code."]}, "run_times": {"relaxation_and_ground_state": ["The learned potential PET-OMat, first guess at the structure, which DFT may not use (12 atoms): 10 s on 4 vCPUs (AMD EPYC).", "Our DFT code, r²SCAN single point, 11 runs: from 9 s (12 atoms, 150 k-points, light settings) to 29 s (24 atoms, 54 k-points, spin-polarised, light settings) on 4 vCPUs (AMD EPYC), summing to 3.1 min.", "Our DFT code, r²SCAN single point, 16 runs (spin-polarised): from 14 s (24 atoms, 96 k-points, light settings) to 94 s (24 atoms, 432 k-points) on 16 vCPUs (AMD EPYC), summing to 7.4 min.", "Our DFT code, r²SCAN relaxation, 6 runs (spin-polarised): from 22 s (12 atoms, 300 k-points, 9 steps) to 79 s (24 atoms, 144 k-points, 8 steps) on 16 vCPUs (AMD EPYC), summing to 4.2 min.", "Our DFT code, r²SCAN single point with band energies, 2 runs (24 atoms, 432 k-points, spin-polarised): 65 s (bands at 20 k-points) and 2.2 min (bands at 255 k-points) on 16 vCPUs (AMD EPYC).", "Our DFT code, r²SCAN single point with band energies (24 atoms, 90 k-points, bands at 13 k-points, with the density of states on a finer mesh, spin-polarised): 5.4 min on 16 vCPUs (Intel Xeon).", "Our DFT code, r²SCAN+SOC single point with band energies (24 atoms, 90 k-points, bands at 13 k-points, with a search for the band edges over many further k-points, with the density of states on a finer mesh): 6.2 min on 16 vCPUs (Intel Xeon).", "Together these used 7.3 vCPU-hours."]}}